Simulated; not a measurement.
{"series": "Ni(CH3C(CH2)CH3)(tmeda)Cl* (tmeda is tetramethylethylenediamine, C6H16N2), on the clean faces of conductors", "what_changes": "the face", "about": "These values are gathered from the members' own records, and the series may have further members that aren't given here. A pair of members is compared in the methods that have both. The methods disagree on it if two put it in opposite orders, each by more than any stated margin, and it's otherwise too close to tell if one is within that margin. Signs are counted likewise. A percentage is null where the mean size is within the margin. Agreement between methods doesn't show that they're right.", "quantities": [{"quantity": "the energy of Ni(solid) + 10 CH4(g) + 2 NH3(g) + HCl(g) → Ni(CH3C(CH2)CH3)(tmeda)Cl* + 11.5 H2(g), in eV", "methods_and_checks": ["Plane-wave PAW DFT. rev-vdW-DF2 made the structures and vibrations, from starts that learned potentials proposed, and r²SCAN+rVV10, optB88-vdW and RPBE are single points on those structures. optB88-vdW is close kin to rev-vdW-DF2, so their agreement shows little, and RPBE has no dispersion, so it binds large fragments too weakly. A star marks what is adsorbed. Each fragment is alone in its cell on a clean face, where a film that grows is crowded and rough. Energies are electronic, with no zero-point energy unless they say so. Against 9 binding energies of H, O and small molecules on Ru, Rh and Ir, derived from measurements, the mean absolute error was 0.33 eV (29% of the mean size) in rev-vdW-DF2, 0.49 (43%) in r²SCAN+rVV10, 0.33 (29%) in optB88-vdW and 0.29 (25%) in RPBE. In rev-vdW-DF2, all of them were too strong. RPBE's error is mostly that of NH₃ and two alkanes, which it binds too weakly or not at all. In rev-vdW-DF2, 7 differences between them of over 0.2 eV (0.61 on average) were 25% off, and 100% had the right sign. So rev-vdW-DF2 missed our pass mark (0.2 eV and 25%, with differences under 50% off and 85% right in sign). Trends between faces are barely tested. No measured case had a halogen, a precursor or a large ligand, or was on Mo or a compound. In all 26 whole reactions that were checked against tabulated enthalpies (of metal halides, carbonyls and RuO₄), all four methods put the way from the gaseous precursor to the film too far uphill, by a mean 1.6 to 1.9 eV a molecule (47% to 57% of the mean size). Their spread doesn't show this error, and how it's shared among the steps is unknown."], "members": [{"member": "NiAl(110)", "rev-vdW-DF2": 7.46, "r²SCAN+rVV10": 8.03, "optB88-vdW": 7.04, "RPBE": 11.05}, {"member": "Ni₂Al₃(10-11)", "note": "It has a moment in r²SCAN+rVV10 that differs from rev-vdW-DF2's by over 2 μB, so that energy may include the slab's own magnetism. It has a pose 1.04 eV lower in rev-vdW-DF2 that counts as broken, though its Ni–N distance is only 2.49 Å, so its energy depends on where a bond is taken to end. In DFT 4 of its 5 starts didn't stay whole, and the lowest of those became Ni(CH3C(CH2)CH3)* + tmeda* + Cl*, so this minimum may be a high and short-lived one, whose energy is no guide to how strongly the face binds it.", "rev-vdW-DF2": 7.12, "r²SCAN+rVV10": 7.87, "optB88-vdW": 6.73, "RPBE": 10.68}], "agreement": {"margin": 0.05, "all methods but RPBE": {"on_each_member's_sign": {"agree": 2, "disagree": 0}, "on_each_pair's_order": {"agree": 1, "disagree": 0}}, "all methods": {"on_each_member's_sign": {"agree": 2, "disagree": 0}, "on_each_pair's_order": {"agree": 1, "disagree": 0}}, "r²SCAN+rVV10 against rev-vdW-DF2": {"on_each_member's_sign": {"agree": 2, "disagree": 0}, "on_each_pair's_order": {"agree": 1, "disagree": 0}, "mean_difference": 0.66, "mean_absolute_difference_as_percent_of_the_mean_size": 9.1, "mean_absolute_difference_in_changes_between_members_as_percent_of_their_mean_size": 52.9}, "optB88-vdW against rev-vdW-DF2": {"on_each_member's_sign": {"agree": 2, "disagree": 0}, "on_each_pair's_order": {"agree": 1, "disagree": 0}, "mean_difference": -0.405, "mean_absolute_difference_as_percent_of_the_mean_size": 5.6, "mean_absolute_difference_in_changes_between_members_as_percent_of_their_mean_size": 8.8}, "RPBE against rev-vdW-DF2": {"on_each_member's_sign": {"agree": 2, "disagree": 0}, "on_each_pair's_order": {"agree": 1, "disagree": 0}, "mean_difference": 3.58, "mean_absolute_difference_as_percent_of_the_mean_size": 49.0, "mean_absolute_difference_in_changes_between_members_as_percent_of_their_mean_size": 8.8}}}]}